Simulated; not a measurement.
{"material": "amorphous Al₆₀Ti₂₀Sr₁₃Hf₇ oxide", "family": "amorphous high-κ oxides", "design": {"base": "Al", "second": "Sr", "second_percent": 13, "third": "Hf", "third_percent": 7, "fourth": "Ti", "fourth_percent": 20, "nitrogen": 0}, "nominal_atomic_percent": {"Al": 23.35, "Hf": 2.72, "O": 61.09, "Sr": 5.06, "Ti": 7.78}, "method": "One cell of this glass, which learned potentials quenched from the melt and DFT then relaxed. One cell's values scatter about the glass's. Springs kept the hot anions from pairing. So fast a quench leaves more disorder than a real glass has, and the composition may really crystallise or unmix. VASP then calculated the cells in r²SCAN+rVV10 at one k-point, without spin. A cell counts as relaxed if no force is over 0.15 eV/Å. A learned potential proposes how the ions follow a strain or a field, and directions in which it slides are pinned. That can leave one cell's modulus a fifth too high. The moduli are Voigt's averages, an upper bound. Neighbours are counted within 1.32 times the cation's usual distance to its three nearest anions, and their means are over the cations. The mean bond length averages each kind of bond's median. The formation energy is from the elements' crystals and molecules, whose runs had their own cutoff and k-meshes, with no correction. The electrons' responses are plain r²SCAN's. The spectrum is of independent electrons on a finer mesh, with the empty bands raised by HSE06's shift. Tauc's line is fitted where α is 30,000 to 200,000 per cm, and no gap is given where it ends well below the cells' lowest transitions. The index is at 633 nm, from ε∞ in a finite field, with that spectrum's dispersion.", "check_against_measurements": {"summary": "Against measurements on dense films and bulk glasses of oxides and oxynitrides, this method's mean error, and its root-mean-square error in a change, were: density 1% low and 5% (45 cases); Young's modulus 18% low and 21% (29 cases); index 1% high and 3% (34 cases); dielectric constant κ 3% low and 37% (76 cases); Tauc gap 13% low and 23% (31 cases, and 1 with no value). Over amorphous materials of all sorts, they were 1% high and 2% for 50 bond lengths, and 1% high and 13% for 53 coordination numbers. No formation energy or thermal conductivity was compared.", "properties": {"density": {"bar": "met", "least_change_taken_as_resolved": "12%"}, "Young's modulus": {"bar": "missed, with an error in a change of 21% (23% among films), against a bar of 11% and 64% for predicting no change", "least_change_taken_as_resolved": "26%"}, "refractive index": {"bar": "missed, with an error in a change of 4.1% among films, against a bar of 3.5% and 19% for predicting no change", "least_change_taken_as_resolved": "7%"}, "dielectric constant κ": {"bar": "missed, with an error in a change of 37% (45% among films), against a bar of 15% and 90% for predicting no change", "least_change_taken_as_resolved": "57%"}, "Tauc gap": {"bar": "missed, with an error in a change of 23%, against a bar of 9% and 39% for predicting no change", "least_change_taken_as_resolved": "26%"}, "mean bond length": {"bar": "missed, with an error in a change of 2.7% among films, against a bar of 2% and 22% for predicting no change", "least_change_taken_as_resolved": "4%"}, "mean coordination number": {"bar": "missed, with an error in a change of 13% (15% among films), against a bar of 10% and 69% for predicting no change", "least_change_taken_as_resolved": "17%"}}}, "atoms_in_the_cell": {"Al": 24, "Hf": 3, "O": 64, "Sr": 6, "Ti": 8}, "density_g_per_cm3": 3.999, "youngs_modulus_gpa": 105.282, "mean_coordination": 5.146, "mean_bond_length_angstrom": 2.016, "formation_energy_ev_per_atom": -3.311, "bulk_modulus_gpa": 84.888, "shear_modulus_gpa": 40.703, "failures": [], "structure_from_the_learned_potential": {"cubic_cell_side_angstrom": 10.894, "positions_angstrom": {"Al": [[7.775, 6.841, 6.274], [2.168, 4.193, 0.17], [2.968, 2.168, 4.727], [8.818, 0.721, 9.042], [3.166, 10.017, 4.947], [8.929, 4.766, 7.143], [10.153, 3.463, 9.541], [10.497, 4.84, 2.418], [10.326, 6.757, 4.806], [5.006, 3.893, 10.839], [0.016, 9.424, 9.118], [5.188, 3.545, 4.334], [8.589, 6.983, 2.061], [1.515, 8.024, 6.577], [7.594, 4.984, 10.84], [6.038, 0.603, 10.732], [1.727, 1.117, 7.053], [4.096, 1.913, 9.335], [1.102, 1.4, 9.99], [9.832, 0.152, 6.259], [5.836, 6.604, 4.015], [8.266, 9.032, 4.611], [5.726, 6.659, 9.133], [7.894, 4.516, 4.025]], "Hf": [[10.81, 3.12, 4.843], [6.536, 9.287, 1.716], [7.69, 2.218, 5.934]], "O": [[5.18, 2.177, 10.843], [7.261, 7.66, 9.038], [3.515, 3.767, 5.098], [5.168, 5.09, 3.444], [6.254, 4.809, 9.612], [10.23, 1.678, 9.369], [0.941, 3.337, 10.018], [8.942, 4.006, 5.435], [9.694, 9.863, 5.045], [1.004, 10.519, 10.018], [1.263, 2.668, 6.297], [8.686, 5.225, 2.624], [7.415, 5.658, 7.469], [4.53, 1.916, 3.78], [3.812, 7.181, 2.621], [6.122, 3.672, 5.861], [1.048, 8.425, 8.164], [2.188, 9.728, 3.503], [9.14, 7.655, 3.751], [1.487, 2.115, 3.755], [3.727, 4.703, 1.116], [1.802, 8.414, 1.025], [8.419, 0.62, 7.282], [10.314, 4.395, 8.079], [6.497, 7.302, 2.508], [5.055, 2.666, 8.04], [4.815, 0.215, 9.429], [8.529, 8.72, 1.399], [4.819, 5.655, 7.773], [7.262, 5.991, 4.792], [3.041, 8.918, 6.287], [1.082, 4.141, 1.647], [10.342, 8.02, 10.224], [7.373, 8.483, 6.003], [1.656, 5.857, 10.413], [6.299, 4.572, 1.111], [6.275, 0.472, 1.749], [2.898, 0.693, 5.743], [2.4, 6.449, 6.725], [8.956, 3.914, 10.735], [9.498, 6.419, 6.308], [7.294, 9.961, 3.504], [7.59, 1.171, 10.142], [4.777, 8.091, 8.327], [10.489, 0.9, 1.709], [10.111, 3.135, 2.923], [6.818, 9.636, 10.651], [0.812, 7.75, 5.014], [4.666, 10.012, 3.978], [7.098, 2.941, 3.771], [1.991, 1.724, 0.678], [10.575, 6.552, 1.736], [6.428, 0.734, 5.449], [7.85, 3.236, 7.683], [4.47, 9.453, 1.171], [8.147, 6.597, 0.312], [0.388, 0.027, 7.177], [3.488, 3.666, 9.841], [0.15, 5.199, 4.182], [9.156, 9.852, 9.145], [9.598, 1.608, 5.266], [2.421, 1.469, 8.641], [5.072, 6.82, 10.821], [4.799, 7.168, 5.258]], "Sr": [[6.399, 9.923, 7.787], [8.275, 2.109, 1.525], [3.183, 9.357, 9.773], [10.734, 9.605, 2.74], [2.048, 4.404, 7.975], [2.618, 5.783, 4.204]], "Ti": [[3.178, 8.827, 2.207], [4.086, 7.165, 6.881], [0.824, 2.14, 1.993], [5.803, 0.482, 3.754], [0.682, 7.102, 0.302], [4.957, 5.988, 1.515], [6.056, 4.075, 7.694], [8.307, 8.398, 10.287]]}}, "structure_relaxed_by_dft": {"cubic_cell_side_angstrom": 10.896, "positions_angstrom": {"Al": [[7.784, 6.846, 6.298], [2.17, 4.227, 0.179], [2.987, 2.149, 4.668], [8.817, 0.736, 9.038], [3.154, 10.018, 4.963], [8.953, 4.768, 7.153], [10.156, 3.471, 9.564], [10.499, 4.847, 2.41], [10.33, 6.762, 4.799], [5.005, 3.911, 10.846], [0.014, 9.434, 9.105], [5.213, 3.527, 4.331], [8.596, 6.986, 2.057], [1.512, 8.012, 6.575], [7.597, 4.99, 10.855], [6.022, 0.615, 10.741], [1.711, 1.146, 7.043], [4.085, 1.928, 9.349], [1.1, 1.404, 9.992], [9.834, 0.155, 6.24], [5.85, 6.602, 4.032], [8.27, 9.031, 4.604], [5.739, 6.662, 9.137], [7.907, 4.529, 4.038]], "Hf": [[10.806, 3.114, 4.814], [6.522, 9.272, 1.694], [7.698, 2.219, 5.932]], "O": [[5.183, 2.195, 10.859], [7.279, 7.655, 9.016], [3.521, 3.745, 5.066], [5.188, 5.086, 3.451], [6.263, 4.811, 9.624], [10.232, 1.691, 9.371], [0.933, 3.337, 10.07], [8.951, 4.003, 5.444], [9.7, 9.872, 5.018], [1.014, 10.524, 10.004], [1.211, 2.693, 6.301], [8.684, 5.231, 2.624], [7.426, 5.641, 7.472], [4.554, 1.896, 3.759], [3.821, 7.179, 2.638], [6.117, 3.653, 5.877], [1.018, 8.402, 8.158], [2.181, 9.73, 3.512], [9.143, 7.658, 3.741], [1.481, 2.103, 3.734], [3.727, 4.724, 1.128], [1.786, 8.407, 1.042], [8.426, 0.628, 7.274], [10.323, 4.433, 8.127], [6.503, 7.298, 2.517], [5.065, 2.668, 8.062], [4.788, 0.222, 9.452], [8.528, 8.724, 1.381], [4.84, 5.662, 7.778], [7.274, 5.995, 4.81], [3.036, 8.919, 6.306], [1.103, 4.163, 1.664], [10.34, 8.034, 10.229], [7.388, 8.49, 6.009], [1.671, 5.876, 10.398], [6.298, 4.581, 1.118], [6.269, 0.443, 1.733], [2.874, 0.708, 5.728], [2.409, 6.44, 6.729], [8.962, 3.919, 10.763], [9.507, 6.421, 6.305], [7.285, 9.939, 3.493], [7.58, 1.16, 10.138], [4.782, 8.09, 8.344], [10.48, 0.908, 1.674], [10.108, 3.138, 2.89], [6.799, 9.616, 10.633], [0.83, 7.731, 5.002], [4.658, 9.999, 4.008], [7.103, 2.956, 3.789], [2.007, 1.701, 0.679], [10.561, 6.552, 1.718], [6.432, 0.725, 5.452], [7.877, 3.229, 7.693], [4.453, 9.437, 1.184], [8.135, 6.607, 0.311], [0.382, 0.04, 7.167], [3.481, 3.681, 9.861], [0.137, 5.198, 4.175], [9.16, 9.871, 9.149], [9.588, 1.601, 5.232], [2.41, 1.506, 8.632], [5.087, 6.813, 10.829], [4.802, 7.159, 5.266]], "Sr": [[6.403, 9.928, 7.809], [8.258, 2.112, 1.536], [3.192, 9.345, 9.797], [10.734, 9.618, 2.702], [2.035, 4.407, 7.989], [2.623, 5.768, 4.204]], "Ti": [[3.162, 8.814, 2.222], [4.095, 7.159, 6.893], [0.823, 2.147, 1.963], [5.813, 0.445, 3.766], [0.674, 7.106, 0.29], [4.969, 5.993, 1.532], [6.084, 4.068, 7.711], [8.315, 8.401, 10.282]]}}, "run_times": ["melt and quench on the learned potential PET-MAD-S 1.6 (with VASP's single points, to correct its pressure), 6 runs (100 to 105 atoms): 5,752 to 9,079 s each on 4 vCPUs (AMD EPYC).", "r²SCAN+rVV10 relaxation in VASP, 6 runs (100 to 105 atoms): 389 to 7,884 s each on 16 vCPUs (AMD EPYC, Intel Xeon).", "r²SCAN response to a field in VASP, 4 runs (100 to 103 atoms): 958 to 1,653 s each on 16 vCPUs (AMD EPYC, Intel Xeon).", "r²SCAN+rVV10 force constants in VASP, 4 runs (100 to 103 atoms): 720 to 1,220 s each on 16 vCPUs (AMD EPYC, Intel Xeon).", "r²SCAN+rVV10 elastic constants in VASP, 5 runs (100 to 105 atoms): 732 to 1,157 s each on 16 vCPUs (AMD EPYC, Intel Xeon).", "HSE06 levels in VASP, 4 runs (100 to 103 atoms): 178 to 269 s each on 16 vCPUs (AMD EPYC, Intel Xeon).", "r²SCAN optical spectrum in VASP, 4 runs (100 to 103 atoms): 573 to 994 s each on 16 vCPUs (AMD EPYC).", "r²SCAN+rVV10 elastic constants in VASP, with no result: 1,267 s on 16 vCPUs (AMD EPYC)."]}